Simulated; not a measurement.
{"formula": "NiTiF6", "space_group": "R-3", "property": "relaxed structure and formation energy", "method": {"name": "r²SCAN+U (U = 2.4 eV on Ni and 1.4 eV on Ti)", "program": "dft", "known_error": "On oxides and halides with a U in our tests, it missed measured formation enthalpies by 0.03 eV per atom and volumes by 1% on average. Its competing phases and elements may have used one too. Put on one zero, their energies agreed within 0.13 meV per atom in nine of ten, but about one magnetic run in fifty ended in another state."}, "notes": ["A learned potential took the relaxation's first steps, and DFT finished it. No distortion of lower symmetry was looked for, except any that an order of spins or orbitals brings, so the crystal may be unstable against one.", "The hull is built from a list of measured and predicted phases of these elements, in the same method. Most of those were relaxed by a learned potential and then loosely by DFT, which in a few left the potential's cell as it was.", "The energies of the metals with a U, and of O₂, F₂ and Cl₂, each have a shift that is fitted to measured formation enthalpies.", "In our tests on fluorides of Cr and Co, the method favoured the metal's higher valence by about 0.2 eV per metal atom, which bears on the energy above the hull.", "The formation energy is relative to Ni's fitted energy, Ti's fitted energy and F₂'s fitted energy.", "Its gap is called direct or indirect in the zone of the magnetic cell, which is twice as large as the crystal's primitive cell and folds its bands.", "In our tests on five chlorides and bromides, the gap in r²SCAN with a U was up to 1.5 eV too narrow. We have tested no fluoride, whose gap may be several eV too narrow.", "r²SCAN+U can choose the wrong magnetic order, or give one to a crystal that really has none."], "structure": {"cell": {"a": 5.098, "c": 13.456}, "sites": [["Ni", "3a", 0, 0, 0], ["Ti", "3b", 0, 0, 0.5], ["F", "18f", 0.0115, 0.3948, 0.2472]], "relaxed_in": "r²SCAN+U (U = 2.4 eV on Ni and 1.4 eV on Ti)", "before_relaxation": {"source": "a calculated one, made by putting other elements into a structure from the Materials Project or the Crystallography Open Database and relaxing it with the learned potential PET-OMat", "space_group": "R-3", "cell": {"a": 5.296, "c": 13.489}, "sites": [["Ni", "3a", 0, 0, 0], ["Ti", "3b", 0, 0, 0.5], ["F", "18f", 0.0121, 0.419, 0.2474]]}}, "values": {"formation_energy_eV_per_atom": -3.148, "energy_above_hull_meV_per_atom": 0, "band_gap_eV": 4.11, "gap_is_direct": false, "least_direct_gap_eV": 4.13, "density_g_per_cm3": 3.63, "volume_Å3_per_atom": 12.62, "magnetic_order": "antiferromagnetic", "kind_of_order_is_decided_in_this_method": true, "net_moment_μB_per_formula_unit": 0.0, "dimensions_of_bonding": 3, "is_polar": false, "nearest_neighbours_Å": {"Ti–F": 1.87, "Ni–F": 2.0}, "neighbours": {"Ni": "6 F at 2.00 Å [NiF₆ octahedron]", "Ti": "6 F at 1.87 Å [TiF₆ octahedron]", "F": "1 Ti at 1.87 Å and 1 Ni at 2.00 Å (Ti–F–Ni 146°)"}, "shortest_distances_of_other_pairs_Å": {"Ni–Ti": 3.7}, "lowest_mixture_of_other_formulas": [{"formula": "TiF4", "space_group": "Pnma", "share_of_atoms": 0.625, "formation_energy_eV_per_atom": -3.579, "structure_is_from": "the Materials Project"}, {"formula": "NiF2", "space_group": "P4_2/mnm", "share_of_atoms": 0.375, "formation_energy_eV_per_atom": -2.309, "structure_is_from": "the Materials Project"}], "energy_above_that_mixture_meV_per_atom": -45}, "notes_on_the_results": {"notes": ["Through its 6 F, Ni shares corners with 6 Ti. Through its 6 F, Ti shares corners with 6 Ni.", "Another structure of this formula, one built by analogy with a form of NiZrF₆, in space group Fm-3m, lies 12 meV per atom above the crystal.", "The relaxed crystal is itself among the listed phases, one from our own calculations.", "Occupations of the d shells' natural orbitals, out of 1 for each spin, with U = 2.4 eV on Ni and 1.4 eV on Ti: Ni, majority 1.00 × 3, 0.99 × 2 and minority 1.00 × 3, 0.09 × 2; Ti, 0.25 × 2, 0.16, 0.15 × 2 in both spins."]}, "run_times": {"relaxation_and_ground_state": ["r²SCAN+U single point, 8 runs: from 5 s (8 atoms, 98 k-points, spin-polarised, light settings) to 20 s (8 atoms, 8×8×8 k-mesh, spin-polarised) on 4 vCPUs (AMD EPYC), summing to 72 s.", "r²SCAN+U single point, 3 runs (16 atoms, spin-polarised): from 7 s (64 k-points, light settings) to 27 s (256 k-points) on 16 vCPUs (AMD EPYC), summing to 42 s.", "r²SCAN+U relaxation (8 atoms, 98 k-points, spin-polarised, 7 steps): 15 s on 4 vCPUs (AMD EPYC).", "r²SCAN+U single point with band energies, 2 runs (16 atoms, 256 k-points, spin-polarised): 24 s (bands at 59 k-points) and 37 s (bands at 132 k-points) on 16 vCPUs (AMD EPYC).", "Together these used 33 vCPU-minutes."]}}